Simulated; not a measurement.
{"formula": "HfNbGaC", "space_group": "P-3m1", "property": "orbital make-up of the electronic states", "method": {"name": "r²SCAN, with Löwdin's projections of the states", "program": "our DFT code", "known_error": "In our tests on 61 crystals, our DFT code and VASP agreed within 0.05 eV on a centre and 1 point on a share nine times in ten, but another choice of orbitals often changes a share by 10 to 60% of itself, and typically moves a centre by 0.1 eV, or by 0.3 for an early metal's d and 0.7 for a metal's p."}, "notes": ["Our DFT code projects the states on free atoms' orbitals, made orthogonal by Löwdin's method, and our own script averages over energy, so counts and shares are approximate.", "A shell's centre is the mean energy of the middle 80% of its filled states, over all its element's atoms, and its marks are the means around their 10% and 90% points. Its count includes its share of the bonds, so a formally empty shell has one too.", "Energies are from the Fermi level, and states are counted down to −17 eV. A shell may have gaps between its marks, so its centre is a mean and needn't be a level. Weight in a distant band can pull a mark far out, and the centre too.", "Densities of states are of both spins, and are converged to about 5%, except beside narrow peaks and in dips. Those at the Fermi level are averaged over about 0.1 eV, so beside a steep edge they take in its tail.", "The rest of the states lies in shells that aren't named, such as most elements' outer s, or in no orbital, as between the atoms. Most metals' empty p shells aren't projected on, so their neighbours' counts and shares take in part of that weight.", "These states are calculated without spin–orbit coupling, which would split Hf 5d."], "values": {"filled_shells": {"Hf 5d": {"electrons_per_atom": 2.9, "centre_eV": -2.87, "lower_mark_eV": null, "upper_mark_eV": -0.6}, "Nb 4d": {"electrons_per_atom": 4.1, "centre_eV": -3.08, "lower_mark_eV": null, "upper_mark_eV": -0.6}, "Ga 4s": {"electrons_per_atom": 1.2, "centre_eV": -6.14, "lower_mark_eV": -8.4, "upper_mark_eV": -3.0}, "Ga 4p": {"electrons_per_atom": 2.2, "centre_eV": -2.55, "lower_mark_eV": -6.8, "upper_mark_eV": -1.0}, "C 2p": {"electrons_per_atom": 3.2, "centre_eV": -4.05, "lower_mark_eV": -5.6, "upper_mark_eV": -2.3}}, "states_at_the_fermi_level_per_eV_per_atom": 0.28, "mean_states_per_eV_per_atom_in_ranges_from_the_fermi_level": {"−1.5 to 0 eV": 0.45, "−0.3 to 0 eV": 0.34, "0 to 0.3 eV": 0.25, "0 to 1.5 eV": 0.38}, "shares_at_the_fermi_level_percent": {"Nb 4d": 47, "Hf 5d": 32, "Ga 4p": 14, "C 2p": 3, "Ga 4s": 1, "the rest": 3}, "states_at_the_fermi_level_per_eV_per_atom_of_its_element": {"Hf 5d": 0.36, "Nb 4d": 0.52, "Ga 4s": 0.012, "Ga 4p": 0.15, "C 2p": 0.038}}, "structure": {"cell": {"a": 3.209, "c": 13.731}, "sites": [["Hf", "2d", "1/3", "2/3", 0.0924], ["Nb", "2d", "1/3", "2/3", 0.4136], ["Ga", "2d", "1/3", "2/3", 0.7442], ["C", "1a", 0, 0, 0], ["C", "1b", 0, 0, 0.5]], "relaxed_in": "r²SCAN", "starting_structure": "a calculated one, made by putting other elements into a structure from the Materials Project or the Crystallography Open Database and relaxing it with the learned potential PET-OMat"}, "ground_state": {"method": "r²SCAN", "program": "our DFT code", "energy_above_hull_meV_per_atom": 35, "magnetic_order": "none"}, "notes_on_the_results": {"notes": ["Part of Hf 5d lies far down, among the s bands, which pull its lower mark down to −8.2 eV, so that isn't given as a value.", "Part of Nb 4d lies far down, among the s bands, which pull its lower mark down to −7.5 eV, so that isn't given as a value.", "Within 1.5 eV of the Fermi level the density of states, per eV and atom and averaged over about 0.1 eV, is highest (0.78) at −1.35 eV. Within 1.5 eV of the Fermi level it is lowest (0.24) at +0.15 eV."]}, "run_times": {"this_property": ["Our DFT code, r²SCAN single point with density of states (8 atoms, 507 k-points, 2,880-point k-mesh for the density of states): 17 s on 16 vCPUs (AMD EPYC)."]}}